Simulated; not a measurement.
{"property": "adsorption energy", "adsorbate": "SiMe4", "adsorbate_name": "tetramethylsilane", "adsorbate_formula": "C4H12Si", "surface": "Ru(0001), with a quarter layer of O in hcp hollows (2×2)", "series": ["Adsorption of trimethylsilyl compounds, Me3SiX, on Ru(0001), with a quarter layer of O in hcp hollows (2×2), changing the group X", "Adsorption of the methylchlorosilanes on Ru(0001), with a quarter layer of O in hcp hollows (2×2), changing the number of Cl", "Adsorption of the methylsilanes on Ru(0001), with a quarter layer of O in hcp hollows (2×2), changing the number of methyl groups", "Adsorption of the compounds SiX4 on Ru(0001), with a quarter layer of O in hcp hollows (2×2), changing the ligands", "Adsorption of SiMe4 on metals with adsorbed O, changing the metal, with its usual cover of O", "Adsorption of SiMe4 on the metals, nitrides and oxides that meet in selective deposition, changing the surface", "Adsorption of SiMe4 on Ru(0001), changing how the surface is ended"], "definition": "The energy of the slab with one adsorbate, less those of the relaxed clean slab and the free adsorbate, so that a negative one means binding. It has no zero-point, thermal or spin–orbit term.", "method": "Plane-wave PAW DFT, with a dipole correction and Gaussian smearing of 0.2 eV, extrapolated to none. r²SCAN+rVV10 relaxed the slabs at a cutoff of 570 eV with a shifted 2×2 mesh, and their energies are single points with a shifted 3×3 mesh. rev-vdW-DF2 and vdW-DF2 each relaxed the lowest structure and its references again, with no search of its own (so a looser form may be lower in it) and with the slab scaled to its own lattice, at 510 eV (570 for vdW-DF2). The free adsorbate is in a box, at Γ with 0.01 eV of smearing, relaxed from a conformer that the learned potential OrbMol chose. The DFT code's cutoffs are the middle of a smooth edge, and its single points have its search for lower electronic states. The slab's runs have no spin.", "slab": "The slab was cut from the bulk crystal, with 4 atomic layers. The lowest 2 are held at the bulk's places. Its cell has 64 Ru and 4 O, and one adsorbate on one side, which is 0.99 per nm².", "search": "The learned potential PET-MAD with D3 and another learned potential proposed poses from 240 starts and 48 further moves. DFT took a few steps in 10 trials, and went on to relax 4. The search was for the whole molecule, and didn't look for its reactions, whose products may lie much lower. Starts were put in contact, so a barrier may lie between the gas and a structure here.", "known_errors": "This sort of face wasn't checked against measurements. On others r²SCAN+rVV10 mostly bound small adsorbates too strongly, with mean errors of 23% for atoms, radicals and CO on bare metals, 31% for other molecules there and 41% on bare conducting compounds. Against the RPA on its own structures, on Cu, Ru, Mo and TiN, r²SCAN+rVV10 bound molecules more strongly by 0.42 eV on average (44%, in 38 cases), and atoms and radicals by 0.45 eV (12%, in 17). rev-vdW-DF2 did so by 21% and 13%. In 70 random cases, two searches that were at least as thorough as this one differed by over 0.05 eV in five (by up to 1.2 eV, or about 50%), and in a sixth only one of them found a minimum with the molecule whole. So a lower structure is missed in a few per cent or more. In 25 cases, 1.3 to 2 times the area moved the energy by 0.02 eV on average (1%), and 0.19 at most. On ten metallic faces two more held layers moved CO's and O's energies by 0.06 eV on average (2%), and by 0.13 at most.", "adsorption_energy_eV": {"r²SCAN+rVV10": -0.82, "rev-vdW-DF2": -0.65, "vdW-DF2": -0.5}, "agreement": "The 3 functionals agree on the sign. They span 0.32 eV, or 39% of r²SCAN+rVV10's value.", "log10_of_the_desorption_rate_per_s": {"about": "Only an estimate, which takes the binding energy for the barrier. Its prefactor of 1e16 per second is assumed, and could be off by two or three powers of ten. Each 0.1 eV of error in the energy is about another, and r²SCAN+rVV10 mostly binds too strongly, so the true rate is probably higher, and may lie outside the range. A reaction may come first.", "150 °C": {"r²SCAN+rVV10": 6, "range_over_the_functionals": [6, 10]}, "300 °C": {"r²SCAN+rVV10": 9, "range_over_the_functionals": [9, 12]}}, "in_r²SCAN+rVV10": {"geometry": {"about": "A bond here is a distance within 0.4 Å of the sum of two covalent radii, or 0.3 Å with H.", "binding": "1 of its H is bonded to 1 Ru of the surface.", "bonds_to_the_surface": {"adsorbate H (which had bonds to 1 C) to surface Ru": {"ang": [2.0], "bond_index_ICOBI": [0.07]}}, "height_of_its_lowest_C_over_the_outermost_O_ang": 1.49, "its_most_changed_bonds_free_and_adsorbed_ang": {"C–H": [[1.092, 1.122], [1.093, 1.09], [1.092, 1.09], [1.093, 1.092]], "Si–C": [[1.873, 1.899], [1.873, 1.867], [1.873, 1.867], [1.872, 1.869]]}, "largest_move_in_the_slab_but_for_H_ang": {"Ru": 0.04}, "shortest_distance_to_its_periodic_images_ang": 5.91}, "parts_of_the_energy_eV": {"straining_the_slab": 0.02, "straining_the_adsorbate": 0.11, "between_its_periodic_images_without_the_slab": 0.0, "joining_the_two_in_those_shapes": -0.95}, "rVV10's_term_within_the_whole_eV": -0.46, "bader_charges_e": {"net_on_the_adsorbate's_atoms": 0.08, "at_its_closest_bonds_before_and_after": {"adsorbate H (which had bonds to 1 C)": [0.0, -0.04], "surface Ru": [-0.01, 0.04]}}, "dipole_of_the_free_adsorbate_debye": 0.0, "work_function_clean_and_covered_eV": [5.29, 4.61], "d_band_centre_of_the_clean_site_from_the_fermi_level_eV": {"Ru": -1.64}, "structure": {"about": "In Å, from the slab's nearest atom, with z along the outward normal.", "cell_ang": [[10.788, 0.0, 0.0], [-5.394, 9.343, 0.0], [0.0, 0.0, 28.0]], "adsorbate": ["Si 0.94 -0.48 4.20", "C 0.00 0.11 5.71", "H -0.99 -0.34 5.75", "H -0.12 1.20 5.70", "H 0.53 -0.16 6.62", "C -0.07 0.04 2.68", "H -0.15 1.13 2.61", "H 0.59 -0.39 1.87", "H -1.05 -0.43 2.68", "C 2.61 0.35 4.10", "H 2.52 1.43 4.00", "H 3.18 -0.02 3.24", "H 3.20 0.15 5.00", "C 1.10 -2.34 4.19", "H 0.12 -2.82 4.16", "H 1.61 -2.69 5.09", "H 1.67 -2.67 3.32"], "nearest_atoms_of_the_slab": ["Ru 0.00 0.00 0.00", "O 0.01 3.11 1.19", "O -2.69 -1.56 1.19", "O 2.71 -1.56 1.19", "Ru 1.28 -2.39 0.04", "Ru 2.71 0.09 0.04", "Ru -1.43 2.30 0.05", "Ru -2.71 0.09 0.05", "Ru 1.44 2.30 0.05", "Ru -1.27 -2.40 0.05"]}}, "as_the_other_functionals_relaxed_it": {"rev-vdW-DF2": {"lattice_longer_by_percent": 0.5, "bond_from_its_H_to_Ru_ang": 2.02}, "vdW-DF2": {"lattice_longer_by_percent": 3.6, "binding": "Its H is near enough to the surface's Ru for a long or partial bond.", "distance_from_its_H_to_Ru_ang": 2.25}}, "orbital_levels_from_the_vacuum_eV": {"about": "An empty level within 1.2 eV of the vacuum is left out.", "r²SCAN+rVV10": {"free_adsorbate": {"highest_filled": -7.26}}}, "runs_below": "They are those on the slab with its adsorbate, and any that ran out of memory. The references' had like inputs, and are left out with their warnings. The first steps were stopped after six on purpose, which the DFT code can call a failure.", "run_times": ["relaxations with a learned potential, and not DFT (85 atoms): 29 s on one shared H100.", "search for poses with the learned potential PET-MAD-S 1.6.0 and D3 (85 atoms): 1,184 s on 16 vCPUs (AMD EPYC).", "r²SCAN+rVV10 first steps from several poses in the DFT code, 3 runs (85 atoms): 449 to 957 s each on 8 vCPUs (AMD EPYC).", "r²SCAN+rVV10 relaxation, 4 runs (85 atoms): 118 to 932 s each on 8 vCPUs (AMD EPYC, Intel Xeon).", "r²SCAN+rVV10 single point, 2 runs (85 atoms): 1,140 to 1,435 s each on 8 vCPUs (Intel Xeon).", "rev-vdW-DF2 relaxation (85 atoms): 888 s on 8 vCPUs (Intel Xeon).", "rev-vdW-DF2 single point (85 atoms): 105 s on 8 vCPUs (AMD EPYC).", "vdW-DF2 relaxation (85 atoms): 603 s on 8 vCPUs (AMD EPYC).", "vdW-DF2 single point (85 atoms): 120 s on 8 vCPUs (AMD EPYC)."]}